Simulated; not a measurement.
{"step": "Mo(PhEt)* + O* → Mo(cyclo[C(CHCH3)CHCHCHCHCH])* + OH*", "abbreviations": {"PhEt": "ethylbenzene, C8H10"}, "face": "Mo(110)", "about": "Part of a network of reactions for the thermal atomic layer deposition of Mo on itself. The slab was cut from the crystal at rev-vdW-DF2's lattice (a = 3.149 Å), and is 6.7 Å thick, with its lowest 50% of atoms held. In rev-vdW-DF2's tests of this slab with Cl, CO and an adatom, a finer k-mesh than the energies' moved an energy of adsorption by up to 0.03 eV (1.5%), a wider cell (where the site was the same) by 0.02 eV (0.8%), and more held layers by 0.02 eV (0.9%), where the percentages are of those energies' mean size. ", "method": "Plane-wave PAW DFT in our DFT code. rev-vdW-DF2 made the structures and vibrations, from starts that learned potentials proposed, and r²SCAN+rVV10, optB88-vdW and RPBE are single points on those structures. optB88-vdW is close kin to rev-vdW-DF2, so their agreement shows little, and RPBE has no dispersion, so it binds large fragments too weakly. A star marks what is adsorbed. Each fragment is alone in its cell on a clean face, where a film that grows is crowded and rough. Energies are electronic, with no zero-point energy unless they say so. The slab is Mo100, with its lowest 50 atoms held, in a cell of 1.75 nm² by 25 Å, with a dipole correction. Its k-mesh is 2×2 shifted for structures and 3×3 for energies, which are extrapolated from a Gaussian smearing of 0.2 eV. Each energy had a search for lower electronic states. rev-vdW-DF2's also tested for a magnet, and the other methods have spin only where it found one. Wavenumbers are with the slab held still, so by the reduced mass the stretch of a bond to one of its atoms is too low, by up to about half where that atom is much the lighter. Reactants and products are each at their lowest found, and apart, from runs that aren't among those timed here. Atoms count as bonded within 1.22 times the sum of their covalent radii plus 0.1 Å, and hollows of different stacking aren't told apart.", "search": "The learned potential PET-MAD began 18 scans and 40 guesses with the bonds half made, and refined the lowest, which it also tried at 24 other places. Another learned potential climbed from 32 copies of the lowest tops. DFT tried 3 of the lowest paths, and a lower one may exist. Moves between sites and conformers are taken to be faster than the step. One calculator jumped between all these structures, which is the likely cause of any warning on its trajectory's energy.", "known_errors": ["Against 15 barriers of small molecules on Ru, Rh, Ir and NiAl, derived from measurements (three are those of functionals that match molecular beams, one of them RPBE), the mean absolute error was 0.41 eV (46% of the mean size) in rev-vdW-DF2, 0.50 (55%) in r²SCAN+rVV10, 0.35 (39%) in optB88-vdW and 0.16 (18%) in RPBE. On average rev-vdW-DF2 put the 7 from the gas 0.56 eV (77%) too low, the 5 splittings on the surface 0.29 eV (31%) too low and the 3 recombinations 0.28 eV (22%) too high. In rev-vdW-DF2, 29 differences between them of over 0.2 eV (0.87 on average) were 58% off, and 86% had the right sign. So rev-vdW-DF2 missed our pass mark (0.2 eV and 25%, with differences under 50% off and 85% right in sign). RPBE met it. Trends between faces are barely tested. No measured case had a halogen, a precursor or a large ligand, or was on Mo or a silicide.", "In all 26 whole reactions that were checked against tabulated enthalpies (of metal halides, carbonyls and RuO₄), all four methods put the way from the gaseous precursor to the film too far uphill, by a mean 1.6 to 1.9 eV a molecule (47% to 57% of the mean size). Their spread doesn't show this error, and how it's shared among the steps is unknown.", "A random 162 steps were searched again on PET-MAD alone, about three times as hard and from another seed. In rev-vdW-DF2 its top was over 0.1 eV lower (about 14% of a typical barrier) in 24, and that much higher in 11. Only 10 of the lower ones were converged saddles that lead to the products, and those were at most 0.5 eV lower.", "As a test of the program alone, VASP made r²SCAN+rVV10 single points on the same structures for 1099 steps of smaller fragments without spin. Its barriers differed from our DFT code's by a mean 0.004 eV (0.6% of their mean size), and by at most 0.03."], "outcome": "The top is a saddle that was converged on DFT's forces, with a negative curvature along its mode. DFT relaxations from its two sides gave the structures before and after it. Those could stop at 0.05 eV/Å, so either may be a shelf and no true minimum.", "top_above_the_reactants_eV": {"rev-vdW-DF2": 1.24, "r²SCAN+rVV10": 1.29, "optB88-vdW": 1.33, "RPBE": 1.51, "range": "0.27 eV, 20% of their mean size (0.09 eV without RPBE)"}, "reaction_energy_eV": {"rev-vdW-DF2": 0.59, "r²SCAN+rVV10": 0.5, "optB88-vdW": 0.71, "RPBE": 0.99, "range": "0.49 eV, 70% of their mean size (0.21 eV without RPBE)", "signs": "agree"}, "rates": {"about": "By transition-state theory, at kT/h over the highest in free energy of the top and the two sides, with no tunnelling, diffusion or count of equivalent paths. Where two fragments meet, a constant is per site, and is to be multiplied by both coverages. The adsorbate's atoms vibrate harmonically on a rigid slab, with imaginary modes and those under 50 cm⁻¹ raised to that, which understates the entropy of what is loosely bound.", "°C": [200, 300, 400], "forward": {"rev-vdW-DF2_zero_point_change_to_the_top_eV": -0.17, "rev-vdW-DF2_prefactor_over_the_top_at_300_°C_per_s": "3.2e+12", "log10_rate_constant_per_s": {"rev-vdW-DF2": [1.1, 3.2, 4.6], "r²SCAN+rVV10": [0.5, 2.6, 4.2], "optB88-vdW": [0.2, 2.4, 3.9], "RPBE": [-1.8, 0.8, 2.6], "range": [2.9, 2.4, 2.0], "range_without_RPBE": [0.9, 0.8, 0.7]}}, "backward": {"rev-vdW-DF2_zero_point_change_to_the_top_eV": -0.12, "rev-vdW-DF2_prefactor_over_the_top_at_300_°C_per_s": "1.4e+13", "log10_rate_constant_per_s": {"rev-vdW-DF2": [7.5, 8.5, 9.3], "r²SCAN+rVV10": [5.9, 7.2, 8.1], "optB88-vdW": [7.9, 8.8, 9.5], "RPBE": [8.9, 9.7, 10.2], "range": [3.0, 2.5, 2.1], "range_without_RPBE": [2.0, 1.6, 1.4]}}}, "in_rev-vdW-DF2": {"apart": {"Mo(PhEt)*": "Mo to 4 Mo; C to 1 Mo (×3); C to 3 Mo; C to 2 Mo (×2)", "O*": "O to 3 Mo", "Mo(cyclo[C(CHCH3)CHCHCHCHCH])*": "Mo to 4 Mo; C to 1 Mo (×4); H to 1 Mo; C to 2 Mo (×4)", "OH*": "O to 3 Mo"}, "along_the_path": {"before": {"eV_against_the_top_on_the_structures_mesh": -1.12, "parting_C6–H7_Å": 1.15, "forming_H7–O20_Å": 2.18, "bonded": "Mo to 4 Mo; C to 1 Mo (×5); H to 1 Mo; C to 2 Mo (×2); O to 3 Mo"}, "top": {"eV_against_the_top_on_the_structures_mesh": 0.0, "parting_C6–H7_Å": 1.66, "forming_H7–O20_Å": 1.2, "bonded": "Mo to 4 Mo; C to 1 Mo (×5); C to 2 Mo (×2); O to 3 Mo"}, "after": {"eV_against_the_top_on_the_structures_mesh": -0.53, "parting_C6–H7_Å": 3.11, "forming_H7–O20_Å": 0.97, "bonded": "Mo to 4 Mo; C to 1 Mo (×5); C to 2 Mo (×2); O to 3 Mo"}}, "at_the_top": {"bonds_to_the_slab_Å": {"Mo1–Mo(s)": [2.39, 2.39, 2.74, 2.94], "C6–Mo(s)": [2.4], "C9–Mo(s)": [2.45], "C10–Mo(s)": [2.25], "C12–Mo(s)": [2.48, 2.59], "C14–Mo(s)": [2.18], "C16–Mo(s)": [2.48, 2.58], "C18–Mo(s)": [2.27], "O20–Mo(s)": [2.13, 2.17, 2.19]}, "own_bonds_Å": {"C2–C6": 1.53, "C6–C9": 1.48, "C9–C10": 1.45, "C10–C12": 1.44, "Mo1–C14": 2.48, "C12–C14": 1.47, "Mo1–H15": 2.14, "C14–C16": 1.47, "C9–C18": 1.46, "C16–C18": 1.44, "H7–O20": 1.2}, "bader_charge_e": -1.95, "bader_charges_e": {"Mo1": 0.05, "C2": 0.02, "C6": -0.25, "C9": -0.13, "C10": -0.18, "C12": -0.2, "C14": -0.26, "C16": -0.19, "C18": -0.18, "O20": -1.15}, "work_function_eV": {"clean": 4.84, "with_it": 4.14}, "d_band_centre_of_the_bonded_atoms_when_clean_eV": -0.2, "largest_move_of_a_slab_atom_Å": 0.2, "wavenumbers_cm-1": "1231i 67 107 122 138 149 177 221 225 246 257 260 266 274 287 427 438 452 457 497 538 551 607 679 681 703 791 824 840 862 908 935 951 963 1003 1021 1034 1068 1104 1145 1177 1218 1252 1292 1314 1347 1354 1368 1391 1431 1444 2574 2907 2950 2964 2994 3009 3011 3052 3088", "structure_Å": "Mo1 0.00 0.00 1.85; C2 5.31 -5.28 3.33; H3 4.64 -6.00 2.84; H4 6.26 -5.80 3.51; H5 4.88 -5.02 4.32; C6 5.53 -4.02 2.50; H7 6.71 -4.77 1.60; H8 6.33 -3.39 2.92; C9 4.34 -3.18 2.25; C10 3.01 -3.74 2.31; H11 2.86 -4.73 2.75; C12 1.85 -2.87 2.22; H13 0.90 -3.30 2.55; C14 1.97 -1.42 2.37; H15 1.36 -0.96 3.20; C16 3.33 -0.87 2.23; H17 3.46 0.16 2.58; C18 4.50 -1.73 2.28; H19 5.40 -1.32 2.74; O20 7.69 -5.42 1.36; Mo(s) -1.91 1.35 0.07; Mo(s) -0.99 -1.22 0.05; Mo(s) 0.82 1.34 0.05; Mo(s) 1.79 -1.26 0.20; Mo(s) 5.35 -3.81 0.11; Mo(s) 2.66 -3.84 0.09; Mo(s) 4.49 -1.24 0.07; Mo(s) 6.27 -6.41 0.01; Mo(s) 9.06 -6.41 0.06; Mo(s) 8.12 -3.78 0.02"}}, "notes": ["Whatever has over nine atoms other than H is in a wider cell than the rest. Each energy is taken against its own cell's clean slab."], "doubts": ["Some of these results are doubtful; see the notes after them."], "notes_on_the_results": {"doubts": ["Mo(PhEt)* has a ring that lies on the slab, and holds its Mo by only one carbon, so it's well on the way to splitting.", "Mo(cyclo[C(CHCH3)CHCHCHCHCH])* has a ring that lies on the slab, and holds its Mo by only one carbon, so it's well on the way to splitting."]}, "run_times": ["a search for a fragment's poses with the learned potential PET-MAD (119 atoms): 906 s on 16 vCPUs (AMD EPYC).", "a search for a step's saddles with the learned potential PET-MAD (120 atoms): 3,755 s on 16 vCPUs (AMD EPYC).", "rev-vdW-DF2 search for a saddle and its ends in our DFT code, with the learned potential PET-MAD choosing the steps, 2 runs (120 atoms): 1,545 to 2,218 s each on 16 vCPUs (AMD EPYC).", "rev-vdW-DF2 relaxation of a slab in our DFT code (100 atoms): 112 s on 16 vCPUs (AMD EPYC).", "rev-vdW-DF2 single point on a slab in our DFT code, with a search for lower electronic states, 2 runs (100 atoms): 64 to 610 s each on 16 vCPUs (AMD EPYC).", "r²SCAN+rVV10 single point on a slab in our DFT code, with a search for lower electronic states, 2 runs (100 to 120 atoms): 253 to 331 s each on 16 vCPUs (AMD EPYC).", "optB88-vdW single point on a slab in our DFT code, with a search for lower electronic states, 2 runs (100 to 120 atoms): 78 to 136 s each on 16 vCPUs (AMD EPYC).", "RPBE single point on a slab in our DFT code, with a search for lower electronic states, 2 runs (100 to 120 atoms): 63 to 117 s each on 16 vCPUs (AMD EPYC).", "searches for saddles and their ends with a learned potential, and not DFT (120 atoms): 21 s on one shared H100.", "a run of our DFT code that needed more memory (120 atoms): 771 s on 16 vCPUs (AMD EPYC).", "rev-vdW-DF2 single point on a slab in our DFT code, with a search for lower electronic states (120 atoms): 371 s on 32 vCPUs (AMD EPYC).", "rev-vdW-DF2 force constants of an adsorbate by finite differences in our DFT code, 4 runs (120 atoms): 1,278 to 1,519 s each on 16 vCPUs (AMD EPYC)."]}